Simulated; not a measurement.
{"formula": "La2NiRh2Si3", "space_group": "Amm2", "property": "relaxed structure and formation energy", "method": {"name": "r²SCAN", "program": "dft", "known_error": "On alloys and other crystals with few anions or none in our tests, it missed measured formation enthalpies by 0.05 eV per atom and volumes by 1.5% on average. Its competing phases and elements may have used one too. Put on one zero, their energies agreed within 0.13 meV per atom in nine of ten, but about one magnetic run in fifty ended in another state."}, "notes": ["A learned potential took the relaxation's first steps, and DFT finished it. No distortion of lower symmetry was looked for, except any that an order of spins or orbitals brings, so the crystal may be unstable against one.", "The hull is built from a list of measured and predicted phases of these elements, in the same method. Most of those were relaxed by a learned potential and then loosely by DFT, which in a few left the potential's cell as it was.", "In our tests the cohesive energies of 22 transition metals missed by 0.4 eV per atom on average, and a compound carries its elements' errors in proportion.", "The states at the Fermi level are averaged over about 0.1 eV.", "A label such as La1 counts that element's sites, in the structure's order.", "The formation energy is relative to double hcp La, ferromagnetic fcc Ni, fcc Rh and diamond Si.", "Our list of phases has no other structure of this formula, so none was compared."], "values": {"formation_energy_eV_per_atom": -1.002, "energy_above_hull_meV_per_atom": 3, "cohesive_energy_eV_per_atom": 5.68, "band_gap_eV": 0.0, "states_at_fermi_level_per_eV_per_atom": 0.45, "unenhanced_sommerfeld_coefficient_mJ_per_K2_per_mol_of_atoms": 1.07, "density_g_per_cm3": 7.04, "volume_Å3_per_atom": 18.47, "magnetic_order": "none", "dimensions_of_bonding": 3, "is_polar": true, "nearest_neighbours_Å": {"Ni–Si": 2.37, "Rh–Si": 2.4, "La–Si": 3.1}, "neighbours": {"La1": "8 Si (4 at 3.16 and 4 at 3.23 Å), 2 Ni at 3.16 Å, 4 Rh (2 at 3.28 and 2 at 3.32 Å) and 6 La (2 at 4.01, 2 at 4.11 and 2 at 4.19 Å) [1 more Si at 3.85 Å]", "La2": "6 Si (2 at 3.10 and 4 at 3.20 Å), 4 Ni at 3.13 Å, 4 Rh (2 at 3.28 and 2 at 3.32 Å) and 6 La (2 at 4.01, 2 at 4.11 and 2 at 4.19 Å) [1 more Si at 3.79 Å]", "Ni": "3 Si (1 at 2.37 and 2 at 2.38 Å) and 6 La (4 at 3.13 and 2 at 3.16 Å)", "Rh1 and Rh2": "4 Si at 2.40 to 2.45 Å, 4 Rh at 2.93 Å and 4 La at 3.28 to 3.32 Å", "Si1": "1 Ni at 2.37 Å, 4 Rh (2 at 2.43 and 2 at 2.45 Å) and 4 La at 3.20 Å", "Si2": "4 Rh (2 at 2.40 and 2 at 2.42 Å), 1 Si at 2.51 Å and 4 La at 3.23 Å [1 more La at 3.79 Å]", "Si3": "2 Ni at 2.38 Å, 1 Si at 2.51 Å and 6 La (2 at 3.10 and 4 at 3.16 Å)"}, "lowest_mixture_of_other_formulas": [{"formula": "LaNiRhSi2", "space_group": "P4/nmm", "share_of_atoms": 0.625, "formation_energy_eV_per_atom": -0.976, "structure_is_by_analogy": true}, {"formula": "LaRhSi", "space_group": "P2_13", "share_of_atoms": 0.375, "formation_energy_eV_per_atom": -1.054, "structure_is_from": "the Materials Project"}], "energy_above_that_mixture_meV_per_atom": 3}, "structure": {"cell": {"a": 4.111, "b": 4.188, "c": 17.162}, "sites": [["La", "2a", 0, 0, 0], ["La", "2b", 0.5, 0, 0.2008], ["Ni", "2a", 0, 0, 0.6376], ["Rh", "2a", 0, 0, 0.3497], ["Rh", "2b", 0.5, 0, 0.8509], ["Si", "2a", 0, 0, 0.7758], ["Si", "2b", 0.5, 0, 0.4217], ["Si", "2b", 0.5, 0, 0.5678]], "relaxed_in": "r²SCAN", "before_relaxation": {"source": "a guess, made by putting other elements into another crystal's structure, and relaxing or resizing it with learned potentials", "space_group": "Amm2", "cell": {"a": 4.132, "b": 4.17, "c": 17.245}, "sites": [["La", "2a", 0, 0, 0], ["La", "2b", 0.5, 0, 0.2013], ["Ni", "2a", 0, 0, 0.6377], ["Rh", "2a", 0, 0, 0.3498], ["Rh", "2b", 0.5, 0, 0.851], ["Si", "2a", 0, 0, 0.7753], ["Si", "2b", 0.5, 0, 0.4212], ["Si", "2b", 0.5, 0, 0.569]]}}, "notes_on_the_results": {"notes": ["The relaxed crystal is itself among the listed phases, one built by analogy with a form of Nd₂Rh₂CuSi₃.", "No lower state came from starting with parallel or opposed spins."]}, "run_times": {"relaxation_and_ground_state": ["The learned potential PET-OMat, first guess at the structure, which DFT may not use (8 atoms): 11 s on 4 vCPUs (AMD EPYC).", "r²SCAN single point, 8 runs (8 atoms): from 14 s (280 k-points, light settings) to 41 s (576 k-points) on 4 vCPUs (AMD EPYC), summing to 3.3 min.", "r²SCAN single point, 4 runs (16 atoms, spin-polarised, light settings): from 21 s (120 k-points) to 31 s (144 k-points) on 16 vCPUs (AMD EPYC), summing to 1.7 min.", "r²SCAN relaxation (8 atoms, 270 k-points, 6 steps): 15 s on 16 vCPUs (AMD EPYC).", "r²SCAN single point with band energies (8 atoms, 320 k-points, bands at 258 k-points): 19 s on 16 vCPUs (AMD EPYC).", "Together these used 50 vCPU-minutes."]}}